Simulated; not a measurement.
{"series": "The Pt adatom on PtAl2 (fluorite)", "what_changes": "the face", "about": "These values are gathered from the members' own records, and the series may have further members that aren't given here. A pair of members is compared in the methods that have both. The methods disagree on it if two put it in opposite orders, each by more than any stated margin, and it's otherwise too close to tell if one is within that margin. Signs are counted likewise. A percentage is null where the mean size is within the margin. Agreement between methods doesn't show that they're right.", "quantities": [{"quantity": "its migration barrier in the easiest direction, in eV", "methods_and_checks": ["Plane-wave DFT, on the structures of each member's meta-GGA, which began from a learned potential's search. PBEsol and RPBE are single points. A migration barrier is the highest saddle of the lowest route found on which the defect advances without end, over the lowest form that has the same atoms, which needn't lie on that route. The faces are bare and relaxed, and are ideal cuts unless a note says otherwise. A plane's energy here is the mean of an ideal cut's two sides, so a single face of another plane can be lower. This method missed its lab check. The main method differed from 11 measured barriers of a metal's own adatom, on faces of Al, Cu, Ir, Rh and W, by 22% on average (9 too high), and gave no value for 1 more. Our limit for passing is 20%. Vacancies, formation energies and compounds' faces are unchecked."], "members": [{"member": "(110)", "note": "Its cell has 60 sites. In r²SCAN the Al adatom on (110) forms for under 0.15 eV, so in equilibrium this face wouldn't stay as it was cut. In r²SCAN the Pt adatom on (110) forms for under 0.15 eV, so in equilibrium this face wouldn't stay as it was cut.", "r²SCAN": 2.23, "PBEsol": 2.18, "RPBE": 1.85}, {"member": "(111)", "note": "Its cell has 81 sites. On the potential it also had a lower form that was too wide, deep or tangled to be followed.", "r²SCAN": 1.71, "PBEsol": 1.79, "RPBE": 1.39}], "agreement": {"margin": 0.05, "all methods": {"on_each_member's_sign": {"agree": 2, "disagree": 0}, "on_each_pair's_order": {"agree": 1, "disagree": 0}}, "PBEsol against r²SCAN": {"on_each_member's_sign": {"agree": 2, "disagree": 0}, "on_each_pair's_order": {"agree": 1, "disagree": 0}, "mean_difference": 0.015, "mean_absolute_difference_as_percent_of_the_mean_size": 3.3, "mean_absolute_difference_in_changes_between_members_as_percent_of_their_mean_size": 25.0}, "RPBE against r²SCAN": {"on_each_member's_sign": {"agree": 2, "disagree": 0}, "on_each_pair's_order": {"agree": 1, "disagree": 0}, "mean_difference": -0.35, "mean_absolute_difference_as_percent_of_the_mean_size": 17.8, "mean_absolute_difference_in_changes_between_members_as_percent_of_their_mean_size": 11.5}}}]}